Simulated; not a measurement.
{"formula": "NaVO3", "space_group": "C2/c", "property": "lattice thermal conductivity", "of": {"temperature_K": 300}, "method": {"name": "the phonons' Boltzmann equation with three-phonon, four-phonon and isotope scattering, and wave-like tunnelling between branches, on forces from r²SCAN", "program": "The DFT code, and phono3py 4.13, with our own scripts for the force constants, the four-phonon rates and the isotopes' scattering", "known_error": "In our test of r²SCAN near 300 K on 7 crystals with such strongly damped phonons, it was typically a factor of 1.4 from the measured value, and mostly too low. Our first tests had four-phonon rates from the quartic constants alone. With this record's method, on r²SCAN's or r²SCAN+rVV10's forces from the DFT code, 68 crystals' conductivities near 300 K lay a median of 12% above their measured values, and missed them by a factor of 1.3 on average. Most of those have no molecular ion."}, "notes": ["The conductivity is a mean over directions, for the perfect lattice as it is at 0 K, whether or not that survives to this temperature.", "The force constants were fitted to the forces in 70 randomly displaced supercells, with Born charges found by perturbation theory with r²SCAN.", "The strongest bonds set the cubic forces' share, which says little of a loosely held atom.", "The carriers' medians are weighted by the heat that each mode carries, and that of the free path needn't be the product of the other two. These medians follow whichever modes still carry the heat, so more scattering can raise them.", "The carriers' speed along a direction is only its part that way, and the figures that name no direction are of the mean.", "Branches are counted from the lowest at each wavevector.", "The phonons' mesh has 350 wavevectors, and a listed mode's share of the heat is that of all its equivalent wavevectors together. The modes nearest Γ also stand for the longer waves that the mesh misses, so their shares, and those of the lowest frequencies, depend on the mesh.", "Tunnelling between branches is in the conductivity, and is left out of the shares of the heat and of the medians.", "An element's sites are numbered in the order in which the structure lists them.", "Wavevectors q are in the reciprocal axes of the conventional cell.", "The remaining notes are on the crystal's structure and ground state.", "A measured crystal that otherwise matches it is reported with a distortion to a lower symmetry, which the calculated one lacks.", "In a chromate or an alkali metal's vanadate, the gap in r²SCAN can be too wide, as four were by 15 to 23% in our tests."], "caution": "Some of these results are doubtful; see the notes after them.", "structure": {"cell": {"a": 10.615, "b": 9.424, "c": 5.877, "beta": 109.62}, "sites": [["Na", "4e", 0, 0.088, 0.25], ["Na", "4e", 0, 0.7159, 0.25], ["V", "8f", 0.2078, 0.4102, 0.2327], ["O", "8f", 0.1276, 0.1001, 0.6662], ["O", "8f", 0.1434, 0.2513, 0.1738], ["O", "8f", 0.1476, 0.4967, 0.4498]], "relaxed_in": "r²SCAN", "starting_structure": "a measured one from the Crystallography Open Database"}, "values": {"conductivity_W_per_m_K": 2.0, "conductivity_by_axis_W_per_m_K": {"a": 1.6, "b": 1.2, "c": 3.6}, "principal_conductivities_W_per_m_K": [1.2, 1.3, 3.6], "isotopically_pure_conductivity_W_per_m_K": 2.0, "conductivity_in_100_nm_grains_W_per_m_K": 1.9, "conductivity_by_axis_within_one_100_nm_grain_W_per_m_K": {"a": 1.5, "b": 1.1, "c": 3.4}, "frequency_below_which_heat_is_carried_in_100_nm_grains_cm-1": {"50%": 118, "90%": 816}, "percent_of_heat_by_the_lowest_three_branches_in_100_nm_grains": 32, "lattice_thermal_diffusivity_mm2_per_s": 0.9, "isochoric_heat_capacity_MJ_per_m3_K": 2.26, "heat_carriers": {"median_free_path_nm": 4.2, "median_speed_km_per_s": 2.8, "median_lifetime_ps": 1.1, "percent_of_heat_capacity_that_carries_half_the_heat": 2.7}, "heat_carriers_along_the_best_direction": {"median_speed_km_per_s": 2.7, "median_lifetime_ps": 0.82, "percent_of_heat_capacity_that_carries_half_the_heat": 2.2}, "heat_carriers_along_the_worst_direction": {"median_speed_km_per_s": 1.6, "median_lifetime_ps": 2.2, "percent_of_heat_capacity_that_carries_half_the_heat": 0.65}, "frequency_below_which_heat_is_carried_cm-1": {"50%": 104, "90%": 807}, "percent_of_heat_by_frequency_cm-1": {"0 to 100": 49, "100 to 200": 15, "200 to 300": 5, "300 to 400": 3, "400 to 500": 0, "500 to 600": 2, "600 to 700": 1, "700 to 800": 15, "800 to 900": 7, "over 900": 4}, "percent_of_heat_by_branch": {"1": 13, "2": 13, "3": 11, "4": 4, "5": 2, "6": 4, "7 to 60": 53}, "modes_that_carry_the_most_heat": [{"branch": 3, "at": "q = (1/5, 0, 0)", "equivalent_wavevectors": 2, "frequency_cm-1": 31, "speed_km_per_s": 4.8, "lifetime_ps": 12, "percent_of_heat": 2.4}, {"branch": 2, "at": "q = (0, 0, 1/7)", "equivalent_wavevectors": 2, "frequency_cm-1": 23, "speed_km_per_s": 2.8, "lifetime_ps": 21, "percent_of_heat": 1.9}, {"branch": 1, "at": "q = (0, 1/5, 0)", "equivalent_wavevectors": 2, "frequency_cm-1": 18, "speed_km_per_s": 2.5, "lifetime_ps": 27, "percent_of_heat": 1.6}, {"branch": 2, "at": "q = (1/5, 1/5, 0)", "equivalent_wavevectors": 4, "frequency_cm-1": 27, "speed_km_per_s": 3.0, "lifetime_ps": 9.3, "percent_of_heat": 1.4}, {"branch": 2, "at": "q = (1/5, 0, 0)", "equivalent_wavevectors": 2, "frequency_cm-1": 18, "speed_km_per_s": 2.8, "lifetime_ps": 19, "percent_of_heat": 1.3}, {"branch": 1, "at": "q = (1/5, 0, −1/7)", "equivalent_wavevectors": 2, "frequency_cm-1": 27, "speed_km_per_s": 3.2, "lifetime_ps": 11, "percent_of_heat": 1.2}, {"branch": 3, "at": "q = (0, 1/5, 0)", "equivalent_wavevectors": 2, "frequency_cm-1": 25, "speed_km_per_s": 3.4, "lifetime_ps": 9.3, "percent_of_heat": 1.1}, {"branch": 1, "at": "q = (0, 0, 1/7)", "equivalent_wavevectors": 2, "frequency_cm-1": 21, "speed_km_per_s": 2.4, "lifetime_ps": 15, "percent_of_heat": 1.0}], "heat_capacity_weighted_anharmonic_linewidth_percent_of_frequency": 5.3, "cubic_forces_at_classical_thermal_displacements_percent_of_harmonic": 16, "four_phonon_percent_of_heat_carrying_phonons_scattering": 12, "tunnelling_percent_of_conductivity": 23}, "ground_state": {"method": "r²SCAN", "program": "dft", "energy_above_hull_meV_per_atom": 0, "magnetic_order": "none"}, "notes_on_the_results": {"notes": ["The isotopes' scattering is by Tamura's formula, with each atom's density of modes from our own sum over 16,666 wavevectors, in place of phono3py's widths.", "The four-phonon rates are our own sum of the golden rule. Beside the quartic constants, their amplitude has the cubic ones in second order, which cancel much of the quartic term where stiff bonds swing.", "Resonances, which the three-phonon rates already count, are subtracted from the four-phonon ones, and a rate that then falls below zero is set to zero.", "The direction of the lowest principal value lies along b.", "The conductivity would be 12% higher without four-phonon scattering, and 1% lower in the relaxation-time approximation.", "Our own correction for the longest sound waves, which phono3py's mesh samples poorly, gives 7% of the conductivity.", "The grains' walls are taken to scatter every phonon. The conductivity in grains includes 0.47 W/(m K) of tunnelling, which was calculated again with the walls' scattering added to the modes' widths. The values by axis within one grain include tunnelling.", "Tunnelling isn't calculated again for the mean values without four-phonon scattering and with one isotope of each element, but is held at 0.47 W/(m K).", "By the fitted force constants, the lowest optical mode at Γ is 59 cm⁻¹, moving the atoms mostly along b, with 48% of its kinetic energy on O (29% on O2 and 16% on O3) and 47% on V; and the lowest mode of the waves that double the cell, at the zone-boundary point q = (1, 0, 0), is 38 cm⁻¹, with 61% of its kinetic energy on O (51% on O3), 28% on V and 11% on Na. Under 40 cm⁻¹ the fit can be off by tens of cm⁻¹, and can hide a weak instability. A mode can be low because its atoms are heavy, so these shares needn't show which atom is held most loosely.", "At 300 K its phonons are strongly damped. Heat then also shifts their frequencies, which is left out, and can change the value by a third or more.", "A separate calculation of its harmonic spectrum, by frozen waves, found no imaginary mode at its own wavevectors.", "The remaining notes are on the crystal's structure and ground state.", "The crystal's relaxation began in space group Cc with 20 atoms in the primitive cell, and ended within 0.03 Å of the higher symmetry of space group C2/c."]}, "run_times": {"this_property": ["Drawing of randomly displaced supercells: 1 s on 4 vCPUs (AMD EPYC).", "r²SCAN single point, 68 runs: from 7 s (80 atoms, 3 k-points) to 23 s (100 atoms, 6 k-points) on 16 vCPUs (AMD EPYC), summing to 14 min.", "r²SCAN single point, 6 runs: from 15 s (80 atoms, 2 k-points) to 18 s (60 atoms, 4 k-points) on 4 vCPUs (AMD EPYC), summing to 97 s.", "r²SCAN DFPT permittivity and Born charges with their ground state (20 atoms, 36 k-points, further k-points of its own for the field's response): 15 s on 16 vCPUs (AMD EPYC).", "phono3py and our own script, phonon Boltzmann transport with three-phonon scattering and randomly sampled four-phonon processes, after a fit of force constants to given forces (20 atoms, 350 three-phonon q-points): 9.7 min on 16 vCPUs (AMD EPYC).", "Together these used 6.4 vCPU-hours."]}}